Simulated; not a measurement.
{"formula": "Pt12In3Al", "space_group": "P4/mmm", "property": "optical response and colour of a metal", "method": {"name": "r²SCAN", "program": "dft", "known_error": "In our tests on 21 metals, its reflectance near 633 nm missed the measured one by 4 percentage points in the median, but by 19 to 28 in copper, TiN and AuAl₂, and in an earlier test by 38 in VN."}, "notes": ["The spectrum is that of independent particles, without local fields or spin–orbit coupling. The free electrons' damping isn't calculated, but taken as 0.1 eV. The transitions between bands are smeared by 0.1 eV, and their lifetimes, which would smooth peaks and dips, are left out.", "A reflectance is a flat surface's at normal incidence, and the colour is that of its mirror reflection in daylight. They and ε are means over polarisations. The film is free-standing and has that mean ε, and the sunlight is AM1.5G. The sphere is far smaller than the wavelength, and a value for a range is a mean over photon energy.", "The lowest plasmon is taken as the first energy at which ε₁ rises through zero with an ε₂ under 2, or under 5 if that zero is sharp. The strongest peak of energy loss can lie far higher. Over 8 eV ε₁ often grazes zero, so the plasmon can be many eV wide, and another zero could have counted. Its energy hasn't been tested against measurement."], "structure": {"cell": {"a": 3.983, "c": 15.946}, "sites": [["Pt", "1a", 0, 0, 0], ["Pt", "1b", 0, 0, 0.5], ["Pt", "2g", 0, 0, 0.255], ["Pt", "4i", 0, 0.5, 0.1271], ["Pt", "4i", 0, 0.5, 0.3831], ["In", "1c", 0.5, 0.5, 0], ["In", "2h", 0.5, 0.5, 0.2537], ["Al", "1d", 0.5, 0.5, 0.5]], "relaxed_in": "r²SCAN", "starting_structure": "a calculated one from the Alexandria database"}, "values": {"unscreened_plasma_energy_of_free_electrons_eV": 4.37, "least_unscreened_plasma_energy_over_polarisations_eV": 3.9, "polarisation_of_plasmon_and_onset": "across c", "lowest_plasmon_eV": 22.81, "interband_onset_eV": null, "reflectance_percent": {"450 nm": 61, "550 nm": 69, "633 nm": 62, "650 nm": 62}, "permittivity_at_633_nm": {"ε1": 5.5, "ε2": 40}, "interband_ε2": {"0.5 eV": 24, "0.75 eV": 28, "1 eV": 29, "1.25 eV": 24, "1.5 eV": 25, "2 eV": 40, "3 eV": 14, "5 eV": 7.1}, "colour_CIELAB": {"L*": 85, "a*": -7, "b*": 5, "C*": 8}, "sunlight_absorbed_by_an_opaque_piece_percent": 39, "daylight_through_a_10_nm_film_percent": 11, "width_of_hyperbolic_range_eV": 0.0, "absorption_of_a_small_sphere_in_water_um2_per_um3": {"400 to 700 nm": 12, "700 to 1350 nm": 4.1}, "mean_interband_ε2_from_800_to_2500_nm": 26}, "ground_state": {"method": "r²SCAN", "program": "dft", "energy_above_hull_meV_per_atom": 6, "magnetic_order": "none"}, "notes_on_the_results": {"notes": ["The free electrons' plasma energy is 4.37 eV (4.6 across c and 3.9 along c). The plasmon is given for light polarised across c, where the crystal conducts best. That polarisation's ε₁ first rises through zero at 0.93 eV, but with an ε₂ of 32 that is too damped to count as a plasmon. The lowest zero that is sharp, or has little loss, is the plasmon at 22.81 eV.", "Up to 8 eV, the mean ε₂ of the transitions between bands has a local peak of 40 at 2.0 eV. For light polarised across c, the ε₂ of the transitions between bands is already over 1 at 0.3 eV, the lowest energy that is looked at, so no onset is given. A clear window, in which it stays under 1 just above the plasmon, is looked for only where the plasmon lies under 5 eV.", "The absorption of a small sphere of it in water has no strong, clear peak between 0.5 and 5 eV, but rises to 63 μm² per μm³ by 5 eV. The sphere's plasmon needs ε₁ near −3.5 and a small ε₂."]}, "run_times": {"this_property": ["r²SCAN single point with independent-particle optics (16 atoms, 256 k-points, 128-point k-mesh for the optics, 268 bands, k·p interpolation between the k-points): 4.7 min on 4 vCPUs (Intel Xeon)."]}}